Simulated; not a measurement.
{"formula": "HoOCl", "space_group": "P4/nmm", "property": "elastic stiffness", "method": {"name": "r²SCAN, from the stresses under strains of about 1% with the atoms relaxed, at 0 K", "program": "our DFT code", "known_error": "In our tests of r²SCAN on semiconductors and insulators without moments, the bulk modulus was typically 6% from the measured one (167 crystals), and the shear modulus 4%, mostly too high (57)."}, "notes": ["The constants are the independent ones, in Voigt's notation, with x along a and y in the plane of a and b.", "The first three moduli are a polycrystal's, as Hill's means of Reuss's and Voigt's bounds, and they give the sound speeds and the Debye temperature. The hydrostatic bulk modulus is a single crystal's, in the limit of zero pressure. The minimum conductivity is Cahill's estimate of what vibrations alone would carry in the same solid fully disordered, at high temperature, and isn't the crystal's.", "An elastically stable crystal can still have unstable vibrations.", "With 4f held in the core, any softening from those electrons' order or their response to a strain is left out. In our tests on 19 such crystals of trivalent lanthanides, eight of them elements, the bulk modulus was typically 4% from the measured one.", "The remaining notes are on the crystal's structure and ground state.", "A real form can lie above another if it is made at high pressure or temperature. DFT can also misrank two forms, as r²SCAN puts rutile above anatase, and hcp Co above bcc.", "Ho is calculated as trivalent, with its 4f electrons held in the core, so their moment and levels are left out. Its PAW file is pslibrary's, regenerated with an added f projector that was set by agreement with VASP.", "The gap in r²SCAN is usually too narrow, but the 4f levels that are left out, above all Pr's and Tb's, can really lie inside a wide gap, and make the real one narrower still."], "caution": "Some of these results are doubtful; see the notes after them.", "structure": {"origin_choice": 2, "cell": {"a": 3.851, "c": 6.69}, "sites": [["Ho", "2c", 0.25, 0.25, 0.1661], ["O", "2a", 0.75, 0.25, 0], ["Cl", "2c", 0.25, 0.25, 0.6309]], "relaxed_in": "r²SCAN", "starting_structure": "a measured one from the Crystallography Open Database"}, "values": {"bulk_modulus_GPa": 79.1, "shear_modulus_GPa": 38.8, "young_modulus_GPa": 100, "poisson_ratio": 0.29, "elastically_stable": true, "elastic_constants_GPa": {"C11": 182, "C12": 58.2, "C13": 64.1, "C33": 69.1, "C44": 33.9, "C66": 74.1}, "density_g_per_cm3": 7.24, "hydrostatic_bulk_modulus_GPa": 68.7, "bulk_modulus_bounds_GPa": [68.7, 89.6], "shear_modulus_bounds_GPa": [32.8, 44.8], "universal_anisotropy_index": 2.1, "bulk_over_shear_modulus": 2.04, "young_moduli_along_x_y_z_GPa": [123, 123, 34.9], "linear_compressibilities_along_x_y_z_per_TPa": [0.6, 0.6, 13.4], "longitudinal_sound_speed_km_per_s": 4.25, "transverse_sound_speed_km_per_s": 2.31, "mean_sound_speed_km_per_s": 2.58, "debye_temperature_K": 302, "minimum_lattice_thermal_conductivity_W_per_m_K": 0.76}, "ground_state": {"method": "r²SCAN", "program": "our DFT code", "energy_above_hull_meV_per_atom": 24, "magnetic_order_without_4f_moments": "none"}, "notes_on_the_results": {"notes": ["The crystal is so anisotropic that its polycrystal's shear modulus, and what follows from that, is only a rough guide.", "The remaining notes are on the crystal's structure and ground state.", "The crystal lies 24 meV per atom above another structure of this formula, one built by analogy with a form of DyOCl, in space group R-3m."]}, "run_times": {"this_property": ["Our DFT code, r²SCAN relaxation in a fixed cell for the elastic constants, 5 runs (6 atoms, 192 k-points): from 9 s (1 step) to 31 s (5 steps) on 4 vCPUs (AMD EPYC), summing to 1.9 min."]}}